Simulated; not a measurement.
{"formula": "Th6TcIn2", "space_group": "P-62m", "property": "plasma frequency and Fermi velocity", "method": {"name": "r²SCAN", "program": "The DFT code and BoltzTraP2 26.3.1", "known_error": "In our tests on 28 metals, its plasma frequencies missed the measured ones by 13% in the median and were mostly too high, most of all in the magnets Fe and FeSn, at 1.7 and 2.6 times the measured."}, "notes": ["BoltzTraP2 interpolated the bands from 486 irreducible k-points. The sums over the Fermi surface are at 300 K, without spin–orbit coupling. The plasma frequency is Drude's, unscreened. All electrons are taken to have one mean free path λ, which isn't calculated. Correlations that make electrons heavier are left out."], "values": {"plasma_frequency_eV": 3.36, "rms_fermi_velocity_1e5_m_per_s": 3.98, "resistivity_times_mean_free_path_1e-16_ohm_m2": 18.7, "lowest_plasma_frequency_eV": 2.58, "highest_plasma_frequency_eV": 4.52, "resistivity_times_mean_free_path_along_best_axis_1e-16_ohm_m2": 11.1, "resistivity_times_mean_free_path_along_worst_axis_1e-16_ohm_m2": 28.4}, "structure": {"cell": {"a": 8.891, "c": 3.819}, "sites": [["Th", "3f", 0.3942, 0, 0], ["Th", "3g", 0.7567, 0, 0.5], ["Tc", "1a", 0, 0, 0], ["In", "2d", "1/3", "2/3", 0.5]], "relaxed_in": "r²SCAN", "starting_structure": "a calculated one from the Open Quantum Materials Database"}, "ground_state": {"method": "r²SCAN", "program": "dft", "energy_above_hull_meV_per_atom": 0, "magnetic_order": "none"}, "notes_on_the_results": {"notes": ["The plasma frequency is 2.58 eV in the ab plane and 4.52 along c, with a root mean square of 3.36. On their own k-mesh, these sums have 0.79 states per eV and atom at the Fermi level.", "The resistivity times λ is 28.4 × 10⁻¹⁶ Ω m² in the ab plane and 11.1 along c, with a harmonic mean of 18.7."]}, "run_times": {"this_property": ["r²SCAN single point with band energies (9 atoms, 250 k-points, bands at 42 k-points): 50 s on 4 vCPUs (Intel Xeon).", "r²SCAN single point with band energies, 6 runs (9 atoms, 250 k-points): from 14 s (bands at 208 k-points) to 41 s (bands at 320 k-points) on 16 vCPUs, summing to 3.0 min.", "BoltzTraP2, band interpolation and Boltzmann transport, 4 runs (9 atoms, 9 bands): from 4 s (42 irreducible k-points) to 6 s (486 irreducible k-points) on 4 vCPUs (AMD EPYC), summing to 20 s.", "Together these used 52 vCPU-minutes."]}}